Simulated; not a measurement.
{"material": "ZrO2 with Sc on 6.25% of the cation sites and compensating vacancies on 1.56% of the O sites, as a (001) film at +2% biaxial strain", "wanted": "its permittivity, stiffness and piezoelectric constants", "series": ["Fluorite oxides with 2 Sc on cation sites and 1 anion vacancy, in a cell of 32 formula units, as a (001) film at +2% strain: the host changes", "ZrO2 with 2 X on cation sites and 1 anion vacancy, in a cell of 32 formula units, as a (001) film at +2% strain: the element X changes", "ZrO2 with 2 Sc on cation sites and 1 anion vacancy, in a cell of 32 formula units, as a (001) film: the strain changes", "ZrO2 with 2n Sc on cation sites and n anion vacancies, in a cell of 32 formula units, as a (001) film at +2% strain: the number n changes"], "method": "Plane-wave PAW DFT in our DFT code, at 0 K, in a neutral periodic cell of 32 formula units, Zr30Sc2O63, with a smooth cutoff centred at 570 eV (510 in HSE06). Structures were searched with the learned potential PET-MAD, and relaxed on the forces of r²SCAN+rVV10. The cations are in one fixed quasi-random arrangement. Vacancies and guest anions are on the lowest sites that a search of each stress-free phase found. The search for the tetragonal phase leans against forms in which Hf and Zr lose their eighth bond, so such a form can lie lower. The film is a bulk cell with no surfaces, whose plane is held at this strain from the same composition's stress-free polar phase (positive is tensile). It can stretch and shear out of that plane. The other phases are clamped to that plane, each in the lowest of the orientations that fit it best. One that wasn't found may last in an orientation that fits less well. Values in r²SCAN, PBEsol and LDA are each relaxed again in that functional, on its own lattice. Gaps are between the last filled and the first empty level on four k-points that include Γ, after a search for lower electronic states, and HSE06's are on the r²SCAN+rVV10 structures. Optical permittivities and Born charges are by perturbation theory, on k-points that our DFT code refines. The ions' harmonic response, the stiffness and the Berry phases are by finite differences on the k-point (¼, ¼, ¼).", "definitions": "Permittivities are relative and at fixed strain, stiffnesses are at fixed field, and piezoelectric constants are the proper ones. All are those of one domain, with no part from moving walls, hopping defects or a change of phase. Axes 1, 2 and 3 are x, y and z, which lie along or near each cell's a, b and c. In the polar phase a is the long axis, and c points along the polarisation as counted from the fluorite structure. The tetragonal phase has a cell like the fluorite's, and its fourfold axis is that of its largest shift, which is usually a. d33f is along the normal of the film, with the plane across it clamped. A mean is a third of the trace. Stiffnesses are the slopes of the stress in the strained state, and C13 is that of σ3. The effective polar frequency is that at which one vibration with all the Born charges' strength would give the ions' part of the permittivity. The shifts are means along axis 3, for a field or a strain along it, and linearity is tested only there. Coordinations are Hoppe's effective ones.", "known_errors": ["Mean errors of r²SCAN+rVV10 against measurements at room temperature, with marks that were set beforehand: monoclinic and polar fluorites' static permittivity, 17% on 4 values (mark 25%); bulk yttria-stabilised zirconia's static permittivity, 21% on 4 values (mark 20%) and 44% on 1 change with doping, which misses; doped tetragonal and cubic films' static permittivity, 41% on 6 values (mark 25%), which misses; yttria-stabilised zirconia's optical permittivity, 9% on 1 value (mark 10%).", "For HfO2 and its alloys alone, the sizes were off by these amounts: static permittivity −31 to +145% (8 values).", "For ZrO2 and its alloys alone, the sizes were off by these amounts: static permittivity −11 to +27% (6 values); optical permittivity +9% (1 value).", "Laboratories differ by up to about half on these permittivities. Stiffnesses, piezoelectric constants, strained films and uncompensated vacancies weren't checked against measurements.", "Against denser k-meshes, in one or two doped cells, the semilocal permittivities, stiffnesses and e33 moved by 0.2% at most, and the shears' e by under 2%, but the one k-point splits tetragonal HfO2's two equal principal values by up to 6%.", "In 16 polar cells VASP, along our DFT code's patterns of shifts, differed on average by 2.9% in the ions' part of ε33, 3.7% in e33 and 0.6% in C33.", "In 3 doped hafnias, the standard deviation between two or three quasi-random arrangements was 0 to 2% in the monoclinic phase's mean static permittivity, 1 to 5% in the polar one's, 18 to 39% in the tetragonal one's and 7 to 43% in e33.", "In 5 doped zirconias, the standard deviation between two or three quasi-random arrangements was 0 to 1% in the monoclinic phase's mean static permittivity, 1 to 10% in the polar one's, 2 to 7% in the tetragonal one's and 3 to 32% in e33."], "phases": {"polar orthorhombic (Pca2₁)": {"mean_static_permittivity": {"r²SCAN+rVV10": 27.1, "r²SCAN": 28.2, "PBEsol": 28.7, "LDA": 26.4}, "static_permittivity_normal_to_the_film": {"r²SCAN+rVV10": 29.0, "r²SCAN": 30.1, "PBEsol": 29.9, "LDA": 27.5}, "static_permittivity_11_22_33": {"r²SCAN+rVV10": [22.2, 30.2, 29.0], "r²SCAN": [22.5, 32.0, 30.1], "PBEsol": [23.7, 32.4, 29.9], "LDA": [22.5, 29.2, 27.5]}, "mean_optical_permittivity": {"r²SCAN+rVV10": 4.99, "r²SCAN": 4.96, "PBEsol": 5.45, "LDA": 5.44}, "e33_C_per_m2": {"r²SCAN+rVV10": -2.05, "r²SCAN": -1.95, "PBEsol": -1.99, "LDA": -2.12}, "e31_C_per_m2": {"r²SCAN+rVV10": -2.68, "r²SCAN": -3.13, "PBEsol": -2.59, "LDA": -1.94}, "e32_C_per_m2": {"r²SCAN+rVV10": -2.0, "r²SCAN": -2.08, "PBEsol": -1.94, "LDA": -1.75}, "e15_C_per_m2": {"r²SCAN+rVV10": -0.49, "r²SCAN": -0.57, "PBEsol": -0.51, "LDA": -0.38}, "e24_C_per_m2": {"r²SCAN+rVV10": 0.55, "r²SCAN": 0.51, "PBEsol": 0.58, "LDA": 0.61}, "d33f_pm_per_V": {"r²SCAN+rVV10": -5.94, "r²SCAN": -5.64, "PBEsol": -5.99, "LDA": -6.22}, "C11_C22_C33_GPa": {"r²SCAN+rVV10": [253, 352, 344], "r²SCAN": [213, 345, 346], "PBEsol": [248, 339, 332], "LDA": [305, 361, 341]}, "C23_C13_C12_GPa": {"r²SCAN+rVV10": [107, 74, 76], "r²SCAN": [105, 60, 59], "PBEsol": [106, 76, 78], "LDA": [115, 97, 105]}, "C44_C55_C66_GPa": {"r²SCAN+rVV10": [76, 64, 93], "r²SCAN": [74, 54, 86], "PBEsol": [72, 60, 89], "LDA": [77, 73, 101]}, "gap_eV": {"r²SCAN+rVV10": 3.78, "r²SCAN": 3.88, "PBEsol": 3.42, "LDA": 3.36, "HSE06": 4.92}, "lattice_constants_A": {"r²SCAN+rVV10": [5.365, 5.161, 5.035], "r²SCAN": [5.382, 5.172, 5.052], "PBEsol": [5.351, 5.151, 5.02], "LDA": [5.305, 5.115, 4.975]}, "what_explains_them_in_r²SCAN+rVV10": {"angles_deg": [89.9, 89.8, 90.0], "volume_per_cation_site_A3": 34.86, "density_g_per_cm3": 5.708, "by_element": {"Sc": {"coordination": 6.0, "bond_A": 2.147, "bader_charge_e": 2.12, "mean_born_charge_e": 3.94, "shift_against_O_pm_per_MV_per_cm": 1.24, "shift_against_O_pm_per_percent_of_strain": -1.96}, "Zr": {"coordination": 6.5, "bond_A": 2.153, "bader_charge_e": 2.69, "mean_born_charge_e": 5.34, "shift_against_O_pm_per_MV_per_cm": 1.02, "shift_against_O_pm_per_percent_of_strain": -1.39}, "O": {"coordination": 3.3, "bond_A": 2.153, "bader_charge_e": -1.35, "mean_born_charge_e": -2.67}}, "mean_stress_in_the_plane_GPa": 7.8, "anions'_mean_polar_shift_A": 0.249, "vacancies'_and_guest_anions'_sites": [{"what": "anion vacancy", "bonded_sites": ["Sc", "Zr", "Zr"], "nearest_dopant_A": 2.1}], "effective_polar_frequency_per_cm": 284, "ions'_part_of_the_permittivity_33": {"linear": 24.0, "between fields of ±1 MV/cm": 24.1}, "with_the_ions_clamped": {"e33_C_per_m2": 0.57, "C33_GPa": 402}, "ions'_part_of_e33_C_per_m2": {"linear": -2.62, "between strains of ±0.5%": -2.62}}}, "tetragonal (P4₂/nmc)": {"not_found": "It relaxed to a structure nearer to the monoclinic phase. It ended 0.09 Å rms from the pure monoclinic phase, with 0 atoms over 0.7 Å from its sites, and 10% of the way to the tetragonal phase."}, "monoclinic (P2₁/c)": {"orientation": "It has its long axis (when stress-free) in the film's plane and its twofold axis in the film's plane.", "mean_static_permittivity": {"r²SCAN+rVV10": 19.2, "r²SCAN": 19.7, "PBEsol": 20.1, "LDA": 18.9}, "static_permittivity_normal_to_the_film": {"r²SCAN+rVV10": 21.4, "r²SCAN": 21.9, "PBEsol": 22.5, "LDA": 21.2}, "static_permittivity's_principal_values": {"r²SCAN+rVV10": [16.5, 19.7, 21.4], "r²SCAN": [16.9, 20.2, 21.9], "PBEsol": [17.3, 20.5, 22.5], "LDA": [16.3, 19.3, 21.2]}, "mean_optical_permittivity": {"r²SCAN+rVV10": 4.81, "r²SCAN": 4.79, "PBEsol": 5.23, "LDA": 5.22}, "gap_eV": {"r²SCAN+rVV10": 3.82, "r²SCAN": 3.9, "PBEsol": 3.43, "LDA": 3.36, "HSE06": 4.93}, "lattice_constants_A": {"r²SCAN+rVV10": [5.365, 5.161, 5.155], "r²SCAN": [5.382, 5.172, 5.167], "PBEsol": [5.351, 5.151, 5.147], "LDA": [5.305, 5.115, 5.108]}, "what_explains_them_in_r²SCAN+rVV10": {"angles_deg": [89.8, 99.6, 90.0], "volume_per_cation_site_A3": 35.19, "density_g_per_cm3": 5.655, "by_element": {"Sc": {"coordination": 6.2, "bond_A": 2.127, "bader_charge_e": 2.11, "mean_born_charge_e": 3.9, "shift_against_O_pm_per_MV_per_cm": 0.58}, "Zr": {"coordination": 6.6, "bond_A": 2.137, "bader_charge_e": 2.68, "mean_born_charge_e": 5.27, "shift_against_O_pm_per_MV_per_cm": 0.64}, "O": {"coordination": 3.4, "bond_A": 2.139, "bader_charge_e": -1.34, "mean_born_charge_e": -2.63}}, "mean_stress_in_the_plane_GPa": 0.1, "vacancies'_and_guest_anions'_sites": [{"what": "anion vacancy", "bonded_sites": ["Sc", "Zr", "Zr"], "nearest_dopant_A": 2.0}], "effective_polar_frequency_per_cm": 350, "ions'_part_of_the_permittivity_33": {"linear": 16.5, "between fields of ±1 MV/cm": 16.5}}}}, "changes": {"from": "ZrO2 with Sc on 6.25% of the cation sites and compensating vacancies on 1.56% of the O sites, as a (001) film at 0% biaxial strain", "the polar phase's static permittivity normal to the film": {"r²SCAN+rVV10": 1.7, "r²SCAN": 2.0, "PBEsol": 1.8, "LDA": 1.0, "methods_agree_on_the_sign": "yes"}, "the polar phase's e33, in C/m²": {"r²SCAN+rVV10": -0.62, "r²SCAN": -0.69, "PBEsol": -0.63, "LDA": -0.55, "methods_agree_on_the_sign": "yes"}, "the polar phase's d33 with its plane clamped, in pm/V": {"r²SCAN+rVV10": -2.17, "r²SCAN": -2.33, "PBEsol": -2.28, "LDA": -2.08, "methods_agree_on_the_sign": "yes"}}, "r²SCAN+rVV10_structure_of_the_polar_phase": {"cell_A": [[10.731, 0.0, 0.0], [0.0, 10.322, 0.0], [0.036, 0.026, 10.07]], "fractional_positions": {"Sc": "0.9840 0.9963 0.9964; 0.7786 0.4697 0.7371", "Zr": "0.9848 0.9914 0.5028; 0.0130 0.7564 0.7546; 0.0156 0.7588 0.2495; 0.9824 0.4935 0.9970; 0.9852 0.4944 0.4976; 0.0163 0.2544 0.7528; 0.0153 0.2564 0.2464; 0.7666 0.9903 0.7498; 0.7685 0.9966 0.2533; 0.7433 0.7688 0.0188; 0.7356 0.7558 0.5017; 0.7643 0.4931 0.2508; 0.7368 0.2570 0.0007; 0.7352 0.2554 0.4978; 0.4858 0.9935 0.9968; 0.4844 0.9967 0.4970; 0.4974 0.7644 0.7416; 0.5130 0.7579 0.2501; 0.4880 0.4922 0.0023; 0.4880 0.4915 0.5032; 0.5172 0.2588 0.7516; 0.5142 0.2583 0.2496; 0.2590 0.9946 0.7501; 0.2641 0.9921 0.2475; 0.2332 0.7575 0.0003; 0.2319 0.7570 0.4995; 0.2656 0.4901 0.7511; 0.2651 0.4923 0.2507; 0.2338 0.2578 0.0027; 0.2337 0.2569 0.4988", "O": "0.8566 0.8540 0.8758; 0.8870 0.8561 0.6269; 0.8617 0.8599 0.3776; 0.8863 0.8595 0.1287; 0.9168 0.5955 0.8259; 0.8195 0.5913 0.5712; 0.9319 0.5937 0.3221; 0.8167 0.5950 0.0740; 0.8686 0.3483 0.8738; 0.8915 0.3545 0.6218; 0.8598 0.3599 0.3735; 0.8884 0.3631 0.1243; 0.9320 0.0881 0.8167; 0.8154 0.0891 0.5720; 0.9320 0.0949 0.3270; 0.8190 0.0965 0.0778; 0.6113 0.8601 0.8775; 0.6342 0.8899 0.6275; 0.6092 0.8885 0.3770; 0.6386 0.8978 0.1284; 0.5757 0.6510 0.5899; 0.6813 0.6580 0.3251; 0.5750 0.6562 0.0726; 0.6161 0.3938 0.8744; 0.6399 0.3838 0.6236; 0.6109 0.3916 0.3747; 0.6388 0.3896 0.1259; 0.6791 0.1495 0.8280; 0.5668 0.1564 0.5733; 0.6795 0.1571 0.3237; 0.5661 0.1580 0.0720; 0.3564 0.8604 0.8713; 0.3822 0.8627 0.6198; 0.3593 0.8585 0.3716; 0.3918 0.8594 0.1210; 0.4410 0.5958 0.8277; 0.3236 0.5990 0.5801; 0.4330 0.5949 0.3285; 0.3211 0.5948 0.0766; 0.3646 0.3594 0.8760; 0.3906 0.3608 0.6265; 0.3618 0.3607 0.3768; 0.3880 0.3593 0.1264; 0.4343 0.0883 0.8192; 0.3161 0.0940 0.5723; 0.4317 0.0935 0.3221; 0.3203 0.0914 0.0702; 0.1098 0.8888 0.8761; 0.1355 0.8902 0.6256; 0.1103 0.8908 0.3761; 0.1422 0.8855 0.1283; 0.1799 0.6532 0.8248; 0.0686 0.6557 0.5760; 0.1804 0.6547 0.3262; 0.0669 0.6563 0.0727; 0.1135 0.3927 0.8751; 0.1412 0.3912 0.6251; 0.1105 0.3891 0.3742; 0.1394 0.3927 0.1254; 0.1835 0.1595 0.8237; 0.0684 0.1557 0.5738; 0.1828 0.1571 0.3214; 0.0703 0.1590 0.0725"}}, "run_times": ["one phase's search with PET-MAD, and its r²SCAN+rVV10 relaxations in our DFT code, 6 runs (95 atoms): 505 to 1,779 s each on 4 vCPUs (AMD EPYC).", "one phase's r²SCAN+rVV10 relaxations in our DFT code as a clamped film, with starts and steps from PET-MAD, 3 runs (95 atoms): 208 to 431 s each on 8 vCPUs (Intel Xeon).", "r²SCAN+rVV10 relaxations and responses to fields and strains, for 2 phases, in our DFT code (95 atoms): 1,514 s on 16 vCPUs (AMD EPYC).", "the phases relaxed again in r²SCAN, in our DFT code, with steps from PET-MAD (95 atoms): 94 s on 8 vCPUs (AMD EPYC).", "r²SCAN relaxations and responses to fields and strains, for 2 phases, in our DFT code (95 atoms): 886 s on 16 vCPUs (AMD EPYC).", "the phases relaxed again in PBEsol, in our DFT code, with steps from PET-MAD (95 atoms): 230 s on 8 vCPUs (Intel Xeon).", "PBEsol relaxations and responses to fields and strains, for 2 phases, in our DFT code (95 atoms): 1,369 s on 16 vCPUs (Intel Xeon).", "the phases relaxed again in LDA, in our DFT code, with steps from PET-MAD (95 atoms): 142 s on 8 vCPUs (Intel Xeon).", "LDA relaxations and responses to fields and strains, for 2 phases, in our DFT code (95 atoms): 516 s on 16 vCPUs (AMD EPYC).", "HSE06 single points in our DFT code, with a search for lower electronic states (95 atoms): 776 s on 16 vCPUs (AMD EPYC 9755)."]}